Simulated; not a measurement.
{"formula": "Zr2Co3Ge", "space_group": "P6_3/mmc", "property": "Bader charges", "method": {"name": "r²SCAN, with Bader's analysis of the density", "program": "our DFT code", "known_error": "In our tests on over 100 crystals, our DFT code's and VASP's mean charges of an element differed by 0.01 e in the median, and by about 0.3 e at most, in perchlorates, where our DFT code's match a calculation with all the electrons."}, "notes": ["A Bader charge is not an oxidation state: in a salt it's usually smaller, and in an alloy it also counts how the atoms share the space.", "Our own script averages the atoms' charges, and gives any maximum of the density on a bond between two like atoms of a non-metal or metalloid to those atoms.", "Electrons between the atoms, as in an electride, count as an atom's unless the density has a maximum there.", "The remaining notes are on the crystal's structure and ground state.", "r²SCAN puts the magnetic metals Cr, Fe and Co too low in energy beside many of their compounds, so one that has been made can seem unstable, most of all where that element is among its competing phases."], "caution": "The crystal's structure or ground state is in some doubt; see the notes after the results.", "structure": {"cell": {"a": 5.037, "c": 7.701}, "sites": [["Zr", "4f", "1/3", "2/3", 0.0624], ["Co", "6h", 0.8288, 0.6576, 0.25], ["Ge", "2a", 0, 0, 0]], "relaxed_in": "r²SCAN", "starting_structure": "a calculated one from the Open Quantum Materials Database"}, "values": {"mean_charges_e": {"Zr": 1.43, "Co": -0.73, "Ge": -0.66}, "mean_basin_volumes_Å3": {"Zr": 13.6, "Co": 13.9, "Ge": 15.8}}, "ground_state": {"method": "r²SCAN", "program": "our DFT code", "energy_above_hull_meV_per_atom": 95, "magnetic_order": "antiferromagnetic", "kind_of_order_is_decided_in_this_method": false}, "notes_on_the_results": {"notes": ["The remaining notes are on the crystal's structure and ground state.", "The magnetic order is undecided, since the lowest states are too close to rank with confidence. DFT often gives a metal weak moments that the real one lacks, so this one's may not be real."]}, "run_times": {"this_property": ["Our DFT code, r²SCAN single point with Bader charges (24 atoms, 280 k-points, spin-polarised): 2.9 min on 16 vCPUs (AMD EPYC)."]}}